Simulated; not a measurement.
{"series": "Gases splitting across Zr–O in amorphous Zr₂Al₂O₇", "what_changes": "the gas", "about": "These values are gathered from the members' own records, and the series may have further members that aren't given here. A pair of members is compared in the methods that have both. The methods disagree on it if two put it in opposite orders, each by more than any stated margin, and it's otherwise too close to tell if one is within that margin. Signs are counted likewise. A percentage is null where the mean size is within the margin. Agreement between methods doesn't show that they're right.", "quantities": [{"quantity": "the lowest top over the free gas, in eV", "methods_and_checks": ["Plane-wave PAW DFT in VASP 6.6.1, at Γ, in periodic amorphous cells with no surface, which a learned potential quenched or annealed and DFT relaxed. The learned potential PET-MAD searched the bonds, and r²SCAN+rVV10 repeated a few. The other methods are single points at its structures. A molecule H–Y splits across a bond M–X, to give M–Y and X–H. It reacts, with no second one to help it, and energies have no zero-point term. A top is a path's highest saddle, and its barrier counts from the lowest minimum found before it, inside the film. A lowest value is among the few bonds that DFT repeated, and a typical one is a mean over about three near the potential's median. Energies over the free gas include the strain of making room in a cell of fixed volume, which a surface would spare, and which can outweigh the bonds' own energies in a dense film or for a large molecule. At a metal, Y usually ends among several cations, of which M is only one and needn't be the nearest, so a film's different bonds can give much the same products. In a silicate X may have no second Si, so that the reaction there cuts no bridge between two Si. These reactions missed our thin check against measurements: the lowest energies of reaction were about 1.1 eV (530%) too low, the measured ones lay between our lowest and typical ones, and one of three orders was wrong. In small molecules all four functionals put such tops about 0.2 eV (15%) under CCSD(T)'s, so their agreement doesn't bound the error. A typical value is also unsure by about 0.2 eV (11 to 27%), from the choice of bonds. In films with a metal, a harder search moved values by up to 0.4 eV (about half their size), and a large molecule's typical ones by far more."], "members": [{"member": "H₂", "r²SCAN+rVV10": 1.02, "r²SCAN": 1.15, "rev-vdW-DF2": 1.11, "PBE0-D3(BJ)": 0.92}, {"member": "NH₃", "note": "M and X stay bonded.", "r²SCAN+rVV10": 1.03, "r²SCAN": 1.37, "rev-vdW-DF2": 1.26, "PBE0-D3(BJ)": 0.91}, {"member": "H₂O", "note": "Of the 6 bonds studied, the molecule splits at another bond first at 2 and falls apart from a start with the bond already open at 1. The lowest start from which it falls apart lies about 0.1 eV under the free gas, in r²SCAN+rVV10."}, {"member": "HF", "note": "Of the 5 bonds studied, the molecule splits at another bond first at 2 and falls apart with no barrier once it's put there at 3. The lowest start with no barrier lies about 0.4 eV under the free gas, in r²SCAN+rVV10. By the potential, the molecule splits at another bond first at 8 of 24 random bonds, so it may have easier ways to react."}, {"member": "HCl", "note": "Of the 5 bonds studied, the molecule falls apart with no barrier once it's put there at 4 and splits at another bond first at 1. The lowest start with no barrier lies about 0.9 eV over the free gas, in r²SCAN+rVV10. By the potential, the molecule splits at another bond first at 10 of 24 random bonds, so it may have easier ways to react."}, {"member": "HBr", "note": "Of the 6 bonds studied, the molecule falls apart with no barrier once it's put there at 3 and splits at another bond first at 2. The lowest start with no barrier lies about 1.5 eV over the free gas, in r²SCAN+rVV10. By the potential, the molecule splits at another bond first at 7 of 24 random bonds, so it may have easier ways to react."}], "agreement": {"margin": 0.1, "all methods": {"on_each_member's_sign": {"agree": 2, "disagree": 0}, "on_each_pair's_order": {"agree": 0, "disagree": 0, "too_close_to_tell": 1}}, "r²SCAN against r²SCAN+rVV10": {"on_each_member's_sign": {"agree": 2, "disagree": 0}, "on_each_pair's_order": {"agree": 0, "disagree": 0, "too_close_to_tell": 1}, "mean_difference": 0.235, "mean_absolute_difference_as_percent_of_the_mean_size": 22.9, "mean_absolute_difference_in_changes_between_members_as_percent_of_their_mean_size": null}, "rev-vdW-DF2 against r²SCAN+rVV10": {"on_each_member's_sign": {"agree": 2, "disagree": 0}, "on_each_pair's_order": {"agree": 0, "disagree": 0, "too_close_to_tell": 1}, "mean_difference": 0.16, "mean_absolute_difference_as_percent_of_the_mean_size": 15.6, "mean_absolute_difference_in_changes_between_members_as_percent_of_their_mean_size": null}, "PBE0-D3(BJ) against r²SCAN+rVV10": {"on_each_member's_sign": {"agree": 2, "disagree": 0}, "on_each_pair's_order": {"agree": 0, "disagree": 0, "too_close_to_tell": 1}, "mean_difference": -0.11, "mean_absolute_difference_as_percent_of_the_mean_size": 10.7, "mean_absolute_difference_in_changes_between_members_as_percent_of_their_mean_size": null}}}, {"quantity": "the barrier at the bond with the lowest top, in eV", "methods_and_checks": ["Plane-wave PAW DFT in VASP 6.6.1, at Γ, in periodic amorphous cells with no surface, which a learned potential quenched or annealed and DFT relaxed. The learned potential PET-MAD searched the bonds, and r²SCAN+rVV10 repeated a few. The other methods are single points at its structures. A molecule H–Y splits across a bond M–X, to give M–Y and X–H. It reacts, with no second one to help it, and energies have no zero-point term. A top is a path's highest saddle, and its barrier counts from the lowest minimum found before it, inside the film. A lowest value is among the few bonds that DFT repeated, and a typical one is a mean over about three near the potential's median. Energies over the free gas include the strain of making room in a cell of fixed volume, which a surface would spare, and which can outweigh the bonds' own energies in a dense film or for a large molecule. At a metal, Y usually ends among several cations, of which M is only one and needn't be the nearest, so a film's different bonds can give much the same products. In a silicate X may have no second Si, so that the reaction there cuts no bridge between two Si. These reactions missed our thin check against measurements: the lowest energies of reaction were about 1.1 eV (530%) too low, the measured ones lay between our lowest and typical ones, and one of three orders was wrong. In small molecules all four functionals put such tops about 0.2 eV (15%) under CCSD(T)'s, so their agreement doesn't bound the error. A typical value is also unsure by about 0.2 eV (11 to 27%), from the choice of bonds. In films with a metal, a harder search moved values by up to 0.4 eV (about half their size), and a large molecule's typical ones by far more."], "members": [{"member": "H₂", "r²SCAN+rVV10": 0.39, "r²SCAN": 0.4, "rev-vdW-DF2": 0.39, "PBE0-D3(BJ)": 0.39}, {"member": "NH₃", "note": "M and X stay bonded.", "r²SCAN+rVV10": 1.35, "r²SCAN": 1.35, "rev-vdW-DF2": 1.37, "PBE0-D3(BJ)": 1.33}, {"member": "H₂O", "note": "Of the 6 bonds studied, the molecule splits at another bond first at 2 and falls apart from a start with the bond already open at 1."}, {"member": "HF", "note": "Of the 5 bonds studied, the molecule splits at another bond first at 2 and falls apart with no barrier once it's put there at 3. By the potential, the molecule splits at another bond first at 8 of 24 random bonds, so it may have easier ways to react."}, {"member": "HCl", "note": "Of the 5 bonds studied, the molecule falls apart with no barrier once it's put there at 4 and splits at another bond first at 1. By the potential, the molecule splits at another bond first at 10 of 24 random bonds, so it may have easier ways to react."}, {"member": "HBr", "note": "Of the 6 bonds studied, the molecule falls apart with no barrier once it's put there at 3 and splits at another bond first at 2. By the potential, the molecule splits at another bond first at 7 of 24 random bonds, so it may have easier ways to react."}], "agreement": {"margin": 0.1, "all methods": {"on_each_member's_sign": {"agree": 2, "disagree": 0}, "on_each_pair's_order": {"agree": 1, "disagree": 0}}, "r²SCAN against r²SCAN+rVV10": {"on_each_member's_sign": {"agree": 2, "disagree": 0}, "on_each_pair's_order": {"agree": 1, "disagree": 0}, "mean_difference": 0.005, "mean_absolute_difference_as_percent_of_the_mean_size": 0.6, "mean_absolute_difference_in_changes_between_members_as_percent_of_their_mean_size": 1.0}, "rev-vdW-DF2 against r²SCAN+rVV10": {"on_each_member's_sign": {"agree": 2, "disagree": 0}, "on_each_pair's_order": {"agree": 1, "disagree": 0}, "mean_difference": 0.01, "mean_absolute_difference_as_percent_of_the_mean_size": 1.1, "mean_absolute_difference_in_changes_between_members_as_percent_of_their_mean_size": 2.1}, "PBE0-D3(BJ) against r²SCAN+rVV10": {"on_each_member's_sign": {"agree": 2, "disagree": 0}, "on_each_pair's_order": {"agree": 1, "disagree": 0}, "mean_difference": -0.01, "mean_absolute_difference_as_percent_of_the_mean_size": 1.1, "mean_absolute_difference_in_changes_between_members_as_percent_of_their_mean_size": 2.1}}}, {"quantity": "the lowest energy of reaction, in eV", "methods_and_checks": ["Plane-wave PAW DFT in VASP 6.6.1, at Γ, in periodic amorphous cells with no surface, which a learned potential quenched or annealed and DFT relaxed. The learned potential PET-MAD searched the bonds, and r²SCAN+rVV10 repeated a few. The other methods are single points at its structures. A molecule H–Y splits across a bond M–X, to give M–Y and X–H. It reacts, with no second one to help it, and energies have no zero-point term. A top is a path's highest saddle, and its barrier counts from the lowest minimum found before it, inside the film. A lowest value is among the few bonds that DFT repeated, and a typical one is a mean over about three near the potential's median. Energies over the free gas include the strain of making room in a cell of fixed volume, which a surface would spare, and which can outweigh the bonds' own energies in a dense film or for a large molecule. At a metal, Y usually ends among several cations, of which M is only one and needn't be the nearest, so a film's different bonds can give much the same products. In a silicate X may have no second Si, so that the reaction there cuts no bridge between two Si. These reactions missed our thin check against measurements: the lowest energies of reaction were about 1.1 eV (530%) too low, the measured ones lay between our lowest and typical ones, and one of three orders was wrong. In small molecules all four functionals put such tops about 0.2 eV (15%) under CCSD(T)'s, so their agreement doesn't bound the error. A typical value is also unsure by about 0.2 eV (11 to 27%), from the choice of bonds. In films with a metal, a harder search moved values by up to 0.4 eV (about half their size), and a large molecule's typical ones by far more."], "members": [{"member": "H₂", "note": "M and X stay bonded.", "r²SCAN+rVV10": 0.53, "r²SCAN": 0.66, "rev-vdW-DF2": 0.62, "PBE0-D3(BJ)": 0.4}, {"member": "NH₃", "note": "M and X stay bonded.", "r²SCAN+rVV10": 0.57, "r²SCAN": 0.92, "rev-vdW-DF2": 0.78, "PBE0-D3(BJ)": 0.47}, {"member": "H₂O", "r²SCAN+rVV10": -1.0, "r²SCAN": -0.7, "rev-vdW-DF2": -0.8, "PBE0-D3(BJ)": -0.87}, {"member": "HF", "r²SCAN+rVV10": -1.55, "r²SCAN": -1.32, "rev-vdW-DF2": -1.24, "PBE0-D3(BJ)": -1.31}, {"member": "HCl", "note": "M and X stay bonded.", "r²SCAN+rVV10": -0.32, "r²SCAN": 0.07, "rev-vdW-DF2": 0.01, "PBE0-D3(BJ)": -0.53}, {"member": "HBr", "note": "M and X stay bonded.", "r²SCAN+rVV10": -0.21, "r²SCAN": 0.22, "rev-vdW-DF2": 0.25, "PBE0-D3(BJ)": -0.66}], "agreement": {"margin": 0.1, "all methods": {"on_each_member's_sign": {"agree": 4, "disagree": 1, "too_close_to_tell": 1}, "on_each_pair's_order": {"agree": 13, "disagree": 1, "too_close_to_tell": 1}}, "r²SCAN against r²SCAN+rVV10": {"on_each_member's_sign": {"agree": 4, "disagree": 1, "too_close_to_tell": 1}, "on_each_pair's_order": {"agree": 14, "disagree": 0, "too_close_to_tell": 1}, "mean_difference": 0.305, "mean_absolute_difference_as_percent_of_the_mean_size": 43.8, "mean_absolute_difference_in_changes_between_members_as_percent_of_their_mean_size": 13.3}, "rev-vdW-DF2 against r²SCAN+rVV10": {"on_each_member's_sign": {"agree": 4, "disagree": 1, "too_close_to_tell": 1}, "on_each_pair's_order": {"agree": 14, "disagree": 0, "too_close_to_tell": 1}, "mean_difference": 0.267, "mean_absolute_difference_as_percent_of_the_mean_size": 38.3, "mean_absolute_difference_in_changes_between_members_as_percent_of_their_mean_size": 15.3}, "PBE0-D3(BJ) against r²SCAN+rVV10": {"on_each_member's_sign": {"agree": 6, "disagree": 0}, "on_each_pair's_order": {"agree": 13, "disagree": 1, "too_close_to_tell": 1}, "mean_difference": -0.0867, "mean_absolute_difference_as_percent_of_the_mean_size": 30.1, "mean_absolute_difference_in_changes_between_members_as_percent_of_their_mean_size": 29.4}}}, {"quantity": "a typical top over the free gas, in eV", "methods_and_checks": ["Plane-wave PAW DFT in VASP 6.6.1, at Γ, in periodic amorphous cells with no surface, which a learned potential quenched or annealed and DFT relaxed. The learned potential PET-MAD searched the bonds, and r²SCAN+rVV10 repeated a few. The other methods are single points at its structures. A molecule H–Y splits across a bond M–X, to give M–Y and X–H. It reacts, with no second one to help it, and energies have no zero-point term. A top is a path's highest saddle, and its barrier counts from the lowest minimum found before it, inside the film. A lowest value is among the few bonds that DFT repeated, and a typical one is a mean over about three near the potential's median. Energies over the free gas include the strain of making room in a cell of fixed volume, which a surface would spare, and which can outweigh the bonds' own energies in a dense film or for a large molecule. At a metal, Y usually ends among several cations, of which M is only one and needn't be the nearest, so a film's different bonds can give much the same products. In a silicate X may have no second Si, so that the reaction there cuts no bridge between two Si. These reactions missed our thin check against measurements: the lowest energies of reaction were about 1.1 eV (530%) too low, the measured ones lay between our lowest and typical ones, and one of three orders was wrong. In small molecules all four functionals put such tops about 0.2 eV (15%) under CCSD(T)'s, so their agreement doesn't bound the error. A typical value is also unsure by about 0.2 eV (11 to 27%), from the choice of bonds. In films with a metal, a harder search moved values by up to 0.4 eV (about half their size), and a large molecule's typical ones by far more."], "members": [{"member": "H₂", "note": "It's over 3 bonds. M and X stay bonded at 3 of them. A doubt at one of them: The path's own end is only 0.06 eV under its top, so the way on to the products' lowest form may pass higher.", "r²SCAN+rVV10": 2.38, "r²SCAN": 2.49, "rev-vdW-DF2": 2.44, "PBE0-D3(BJ)": 2.21}, {"member": "NH₃", "note": "It's over 3 bonds. M and X stay bonded at 3 of them. A doubt at one of them: With the gas taken from the path's start, the film relaxes to a form 2.61 eV over its first, so energies over the bare film may be too high by as much, and the barrier off by as much.", "r²SCAN+rVV10": 3.49, "r²SCAN": 3.83, "rev-vdW-DF2": 3.59, "PBE0-D3(BJ)": 3.37}, {"member": "H₂O", "note": "It's over 2 bonds. The potential found a path of this reaction's own at only 10 of 24 random bonds. Of the 3 typical bonds studied, the molecule splits at another bond first at 1. M and X stay bonded at 2 of them. A doubt at one of them: The path's stretches weren't all joined by saddles' own descents, so it may have a further hump. A doubt at one of them: The path's stretches weren't all joined by saddles' own descents, so it may have a further hump. The path's own end is only 0.00 eV under its top, so the way on to the products' lowest form may pass higher.", "r²SCAN+rVV10": 1.99, "r²SCAN": 2.27, "rev-vdW-DF2": 2.16, "PBE0-D3(BJ)": 1.99}, {"member": "HF", "note": "Of the 2 typical bonds studied, the molecule falls apart with no barrier once it's put there at 1 and splits at another bond first at 1."}, {"member": "HCl", "note": "Of the 3 typical bonds studied, the molecule falls apart with no barrier once it's put there at 2 and splits at another bond first at 1."}, {"member": "HBr", "note": "Of the 3 typical bonds studied, the molecule falls apart with no barrier once it's put there at 1 and splits at another bond first at 1."}], "agreement": {"margin": 0.1, "all methods": {"on_each_member's_sign": {"agree": 3, "disagree": 0}, "on_each_pair's_order": {"agree": 3, "disagree": 0}}, "r²SCAN against r²SCAN+rVV10": {"on_each_member's_sign": {"agree": 3, "disagree": 0}, "on_each_pair's_order": {"agree": 3, "disagree": 0}, "mean_difference": 0.243, "mean_absolute_difference_as_percent_of_the_mean_size": 9.3, "mean_absolute_difference_in_changes_between_members_as_percent_of_their_mean_size": 15.3}, "rev-vdW-DF2 against r²SCAN+rVV10": {"on_each_member's_sign": {"agree": 3, "disagree": 0}, "on_each_pair's_order": {"agree": 3, "disagree": 0}, "mean_difference": 0.11, "mean_absolute_difference_as_percent_of_the_mean_size": 4.2, "mean_absolute_difference_in_changes_between_members_as_percent_of_their_mean_size": 7.3}, "PBE0-D3(BJ) against r²SCAN+rVV10": {"on_each_member's_sign": {"agree": 3, "disagree": 0}, "on_each_pair's_order": {"agree": 3, "disagree": 0}, "mean_difference": -0.0967, "mean_absolute_difference_as_percent_of_the_mean_size": 3.7, "mean_absolute_difference_in_changes_between_members_as_percent_of_their_mean_size": 11.3}}}, {"quantity": "a typical energy of reaction, in eV", "methods_and_checks": ["Plane-wave PAW DFT in VASP 6.6.1, at Γ, in periodic amorphous cells with no surface, which a learned potential quenched or annealed and DFT relaxed. The learned potential PET-MAD searched the bonds, and r²SCAN+rVV10 repeated a few. The other methods are single points at its structures. A molecule H–Y splits across a bond M–X, to give M–Y and X–H. It reacts, with no second one to help it, and energies have no zero-point term. A top is a path's highest saddle, and its barrier counts from the lowest minimum found before it, inside the film. A lowest value is among the few bonds that DFT repeated, and a typical one is a mean over about three near the potential's median. Energies over the free gas include the strain of making room in a cell of fixed volume, which a surface would spare, and which can outweigh the bonds' own energies in a dense film or for a large molecule. At a metal, Y usually ends among several cations, of which M is only one and needn't be the nearest, so a film's different bonds can give much the same products. In a silicate X may have no second Si, so that the reaction there cuts no bridge between two Si. These reactions missed our thin check against measurements: the lowest energies of reaction were about 1.1 eV (530%) too low, the measured ones lay between our lowest and typical ones, and one of three orders was wrong. In small molecules all four functionals put such tops about 0.2 eV (15%) under CCSD(T)'s, so their agreement doesn't bound the error. A typical value is also unsure by about 0.2 eV (11 to 27%), from the choice of bonds. In films with a metal, a harder search moved values by up to 0.4 eV (about half their size), and a large molecule's typical ones by far more."], "members": [{"member": "H₂", "note": "It's over 3 bonds. M and X stay bonded at 3 of them.", "r²SCAN+rVV10": 1.81, "r²SCAN": 1.93, "rev-vdW-DF2": 1.9, "PBE0-D3(BJ)": 1.61}, {"member": "NH₃", "note": "It's over 3 bonds. M and X stay bonded at 3 of them. A doubt at one of them: With the gas taken from the path's start, the film relaxes to a form 2.61 eV over its first, so energies over the bare film may be too high by as much, and the barrier off by as much.", "r²SCAN+rVV10": 2.36, "r²SCAN": 2.7, "rev-vdW-DF2": 2.53, "PBE0-D3(BJ)": 2.17}, {"member": "H₂O", "note": "It's over 3 bonds. The potential found a path of this reaction's own at only 10 of 24 random bonds. M and X stay bonded at 3 of them.", "r²SCAN+rVV10": 1.44, "r²SCAN": 1.71, "rev-vdW-DF2": 1.66, "PBE0-D3(BJ)": 1.4}, {"member": "HF", "note": "It's over 2 bonds. The potential found a path of this reaction's own at only 7 of 24 random bonds. M and X stay bonded at 1 of them.", "r²SCAN+rVV10": 0.16, "r²SCAN": 0.38, "rev-vdW-DF2": 0.41, "PBE0-D3(BJ)": 0.26}, {"member": "HCl", "note": "It's over 3 bonds. The potential found a path of this reaction's own at only 12 of 24 random bonds. M and X stay bonded at 3 of them. A doubt at one of them: With the gas taken from the path's start, the film relaxes to a form 0.40 eV over its first, so energies over the bare film may be too high by as much.", "r²SCAN+rVV10": 2.03, "r²SCAN": 2.42, "rev-vdW-DF2": 2.22, "PBE0-D3(BJ)": 1.8}, {"member": "HBr", "note": "It's over 3 bonds. M and X stay bonded at 3 of them.", "r²SCAN+rVV10": 2.89, "r²SCAN": 3.33, "rev-vdW-DF2": 3.02, "PBE0-D3(BJ)": 2.45}], "agreement": {"margin": 0.1, "all methods": {"on_each_member's_sign": {"agree": 6, "disagree": 0}, "on_each_pair's_order": {"agree": 15, "disagree": 0}}, "r²SCAN against r²SCAN+rVV10": {"on_each_member's_sign": {"agree": 6, "disagree": 0}, "on_each_pair's_order": {"agree": 15, "disagree": 0}, "mean_difference": 0.297, "mean_absolute_difference_as_percent_of_the_mean_size": 16.7, "mean_absolute_difference_in_changes_between_members_as_percent_of_their_mean_size": 13.1}, "rev-vdW-DF2 against r²SCAN+rVV10": {"on_each_member's_sign": {"agree": 6, "disagree": 0}, "on_each_pair's_order": {"agree": 15, "disagree": 0}, "mean_difference": 0.175, "mean_absolute_difference_as_percent_of_the_mean_size": 9.8, "mean_absolute_difference_in_changes_between_members_as_percent_of_their_mean_size": 6.6}, "PBE0-D3(BJ) against r²SCAN+rVV10": {"on_each_member's_sign": {"agree": 6, "disagree": 0}, "on_each_pair's_order": {"agree": 15, "disagree": 0}, "mean_difference": -0.167, "mean_absolute_difference_as_percent_of_the_mean_size": 11.2, "mean_absolute_difference_in_changes_between_members_as_percent_of_their_mean_size": 19.7}}}]}